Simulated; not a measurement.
{"formula": "MgCoZn11", "space_group": "C2/m", "property": "magnetic moments under pressure", "method": {"name": "r²SCAN, from cells of slightly less and more volume with the shape and atoms relaxed, at 0 K", "program": "dft", "known_error": "In our tests of r²SCAN on three strongly magnetic metals, the net moment's fall with pressure was within 12% of the measured one in two of them, but three times too small in YFe₂, and in 29 crystals whose d ln m/d ln V was 1 or more, another meta-GGA found no magnetic order in half, and typically differed by a factor of two in the rest."}, "notes": ["The remaining notes are on the crystal's structure and ground state.", "r²SCAN puts the magnetic metals Cr, Fe and Co too low in energy beside many of their compounds, so one that has been made can seem unstable, most of all where that element is among its competing phases."], "caution": "The crystal's structure or ground state is in some doubt; see the notes after the results.", "structure": {"cell": {"a": 5.025, "b": 12.459, "c": 6.469, "beta": 111.61}, "sites": [["Mg", "2a", 0, 0, 0], ["Co", "2c", 0, 0, 0.5], ["Zn", "2d", 0, 0.5, 0.5], ["Zn", "4e", 0.25, 0.25, 0], ["Zn", "8j", 0.1199, 0.3933, 0.2177], ["Zn", "8j", 0.1588, 0.1691, 0.3558]], "relaxed_in": "r²SCAN", "starting_structure": "a calculated one from the Alexandria database"}, "values": {"log_moment_slope_with_log_volume": 8.18, "hydrostatic_bulk_modulus_GPa": 90.1}, "ground_state": {"method": "r²SCAN", "program": "dft", "energy_above_hull_meV_per_atom": 53, "magnetic_order": "antiferromagnetic"}, "notes_on_the_results": {"notes": ["With 2% less and more volume (steps of 0.02 in ln V), and the shape and atoms relaxed, in the same magnetic order, the pressure changes by +1.88 and −1.73 GPa, which is a bulk modulus of 90.1 GPa. Each 1% of volume changes a by 0.39%, b by 0.42% and c by 0.18%, and the angles too.", "The integral of the spin density's size, which is 0.10 μB per atom, changes by −18.65% when squeezed and by +14.06% when stretched, so d ln m/d ln V is 8.18.", "The remaining notes are on the crystal's structure and ground state.", "Only some starts reach its moments, and DFT often gives such a metal moments that the real one lacks, so this one's may not be real."]}, "run_times": {"this_property": ["r²SCAN relaxation in a fixed cell, 9 runs (26 atoms, 240 k-points, spin-polarised): from 1.7 min to 4.5 min (both of those: 3 steps) on 16 vCPUs, summing to 26 min."]}}